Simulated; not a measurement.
{"formula": "Ni5PdZn6", "space_group": "Cmmm", "property": "Bader charges", "method": {"name": "r²SCAN, with Bader's analysis of the density", "program": "our DFT code", "known_error": "In our tests on over 100 crystals, our DFT code's and VASP's mean charges of an element differed by 0.01 e in the median, and by about 0.3 e at most, in perchlorates, where our DFT code's match a calculation with all the electrons."}, "notes": ["Sites are numbered by element in the order of the structure's list, and are given only where an element's atoms differ by 0.05 e or more.", "A Bader charge is not an oxidation state: in a salt it's usually smaller, and in an alloy it also counts how the atoms share the space.", "Our own script averages the atoms' charges, and gives any maximum of the density on a bond between two like atoms of a non-metal or metalloid to those atoms.", "Electrons between the atoms, as in an electride, count as an atom's unless the density has a maximum there."], "values": {"mean_charges_e": {"Ni": -0.21, "Pd": -0.57, "Zn": 0.27}, "charges_of_unlike_sites_e": {"Ni1": -0.23, "Ni2": -0.25, "Ni3": -0.17}, "mean_basin_volumes_Å3": {"Ni": 12.2, "Pd": 16.0, "Zn": 11.2}}, "structure": {"cell": {"a": 3.848, "b": 11.57, "c": 6.463}, "sites": [["Ni", "2a", 0, 0, 0], ["Ni", "4i", 0, 0.3337, 0], ["Ni", "4j", 0, 0.3298, 0.5], ["Pd", "2d", 0, 0, 0.5], ["Zn", "4l", 0, 0.5, 0.2401], ["Zn", "8n", 0, 0.1696, 0.2445]], "relaxed_in": "r²SCAN", "starting_structure": "a calculated one from the Alexandria database"}, "ground_state": {"method": "r²SCAN", "program": "our DFT code", "energy_above_hull_meV_per_atom": 17, "magnetic_order": "none"}, "run_times": {"this_property": ["Our DFT code, r²SCAN single point with Bader charges (12 atoms, 600 k-points): 67 s on 4 vCPUs (AMD EPYC)."]}}